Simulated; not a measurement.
{"fragment": "Mo(CO)", "formula": "MoCO", "covered_by": "N*, 12 in the cell, or 10.7 a nm²", "face": "Mo(110)", "about": "Part of a network of reactions for the thermal atomic layer deposition of Mo on itself. The slab was cut from the crystal at rev-vdW-DF2's lattice (a = 3.149 Å), and is 6.7 Å thick, with its lowest 50% of atoms held. In rev-vdW-DF2's tests of this slab with Cl, CO and an adatom, a finer k-mesh than the energies' moved an energy of adsorption by up to 0.03 eV (1.5%), a wider cell (where the site was the same) by 0.02 eV (0.8%), and more held layers by 0.02 eV (0.9%), where the percentages are of those energies' mean size. ", "method": "Plane-wave PAW DFT in our DFT code. rev-vdW-DF2 made the structures and vibrations, from starts that learned potentials proposed, and r²SCAN+rVV10, optB88-vdW and RPBE are single points on those structures. optB88-vdW is close kin to rev-vdW-DF2, so their agreement shows little. RPBE has no dispersion, so it binds large fragments too weakly, to the slab and to each other. A star marks what is adsorbed. Energies are electronic, with no zero-point energy unless they say so. PET-MAD ran with D3 dispersion. The slab is Mo64, with its lowest 32 atoms held, in a cell of 1.12 nm² by 25 Å, with a dipole correction. Its k-mesh is 2×2 shifted for structures and 3×3 for energies, which are extrapolated from a Gaussian smearing of 0.2 eV. Each energy had a search for lower electronic states. rev-vdW-DF2's also tested for a magnet, and the other methods have spin only where it found one. In a bond or a structure the slab's atoms are marked (s) and the layer's (l), and z is from the slab's highest atom under the layer alone. Atoms count as bonded within 1.22 times the sum of their covalent radii plus 0.1 Å, and hollows of different stacking aren't told apart. Wavenumbers are with the slab held still, so by the reduced mass the stretch of a bond to one of its atoms is too low, by up to about half where that atom is much the lighter. The layer is held still too, so the stretch of a heavy atom's bond to one of its light atoms can be several times too low. The layer's copies are spectators, and whatever the equation names is added to them. Every structure has that same count, which stay whole on the slab but are arranged anew, and its energy is taken against the layer alone, as its own search arranged it, which needn't be the lowest way. What is added can squeeze the spectators into the rest of a small cell, which can cost more than on a wide face at this coverage. Only a metal atom that is added, bare or in a complex, may bond to spectators, and not if one of its ligands is their like. Any other bond to one counts as another species, and so as another step. Whether such a layer would form, or last at a process's temperature, isn't tested here.", "the_layer_alone_in_rev-vdW-DF2": {"copies_by_their_bonds": {"N to 3 Mo": 8, "N to 5 Mo": 2, "N to 4 Mo": 2}}, "known_errors": ["Against 9 binding energies of H, O and small molecules on Ru, Rh and Ir, derived from measurements, the mean absolute error was 0.33 eV (29% of the mean size) in rev-vdW-DF2, 0.49 (43%) in r²SCAN+rVV10, 0.33 (29%) in optB88-vdW and 0.29 (25%) in RPBE. In rev-vdW-DF2, all of them were too strong. RPBE's error is mostly that of NH₃ and two alkanes, which it binds too weakly or not at all. In rev-vdW-DF2, 7 differences between them of over 0.2 eV (0.61 on average) were 25% off, and 100% had the right sign. So rev-vdW-DF2 missed our pass mark (0.2 eV and 25%, with differences under 50% off and 85% right in sign). Trends between faces are barely tested. No measured case had a halogen, a precursor or a large ligand, or was on Mo or a compound.", "In all 26 whole reactions that were checked against tabulated enthalpies (of metal halides, carbonyls and RuO₄), all four methods put the way from the gaseous precursor to the film too far uphill, by a mean 1.6 to 1.9 eV a molecule (47% to 57% of the mean size). Their spread doesn't show this error, and how it's shared among the steps is unknown.", "That check is of clean faces. Among spectators only two values were checked, water's binding among O on Ru and CO's barrier to burning among O on Rh (with 0.44 of a layer, against the measured 0.5), and the mean absolute error was 0.18 eV (20% of the mean size) in rev-vdW-DF2, 0.33 (37%) in r²SCAN+rVV10, 0.18 (21%) in optB88-vdW and 0.27 (30%) in RPBE. These are too few for a pass.", "A lower arrangement may exist. A fragment that is no step's reactant has seldom had such a start.", "Of 161 random states and tops on covered faces, a search twice as long from another seed found one lower by over 0.1 eV for 29 (18%), by 1.12 eV at most, and only a higher one for 25. It found one for 1 of the 2 that had none.", "In 14 random cases with no spin in the narrower cells, VASP's r²SCAN+rVV10 gave the saddles' heights over their two ends within 0.008 eV of this program's on average (1.0% of their mean size), and 0.04 eV at worst."], "search": "The learned potential PET-MAD relaxed 56 starts, and then 32 changes to the lowest. Some were set aside, as one of the slab's atoms left its site (1 start). Another learned potential relaxed the lowest again. DFT relaxed 2 of the proposed structures.", "reaction": "Mo(solid) + CH4(g) + H2O(g) → Mo(CO)* + 3 H2(g)", "its_energy_eV": {"covered": {"rev-vdW-DF2": 0.99, "r²SCAN+rVV10": 1.5, "optB88-vdW": 0.78, "RPBE": 1.35, "range": "0.72 eV, 62% of their mean size (0.72 eV without RPBE)", "signs": "agree"}, "clean": {"rev-vdW-DF2": 1.69, "r²SCAN+rVV10": 1.91, "optB88-vdW": 1.59, "RPBE": 2.15}}, "rise_from_the_clean_face_eV": {"rev-vdW-DF2": -0.71, "r²SCAN+rVV10": -0.41, "optB88-vdW": -0.81, "RPBE": -0.8, "range": "0.40 eV, 59% of their mean size (0.40 eV without RPBE)", "signs": "agree"}, "in_rev-vdW-DF2": {"bonded": "Mo to 4 Mo; Mo to a spectator's N (×4)", "bonded_on_the_clean_face": "Mo to 4 Mo; C to 3 Mo; O to 1 Mo", "bonds_to_the_slab_Å": {"Mo1–Mo(s)": [2.61, 2.63, 2.76, 2.77]}, "own_bonds_Å": {"Mo1–C2": 2.09, "C2–O3": 1.15}, "bader_charge_e": 1.22, "bader_charges_e": {"Mo1": 1.42, "C2": 0.87, "O3": -1.07}, "work_function_eV": {"the_layer_alone": 5.67, "with_it": 5.32}, "wavenumbers_cm-1": "31 39 186 192 217 317 343 350 2002", "to_the_nearest_spectators_Å": ["Mo1–N(l) 2.11", "Mo1–N(l) 2.12", "Mo1–N(l) 2.13", "Mo1–N(l) 2.15"], "structure_Å": "Mo1 0.00 0.00 1.56; C2 -0.03 -0.14 3.65; O3 -0.05 -0.22 4.79; Mo(s) -0.93 -1.39 -0.44; Mo(s) -1.82 1.21 -0.12; Mo(s) 1.82 -1.16 -0.17; Mo(s) 0.89 1.50 -0.41; N(l) -0.35 2.06 1.27; N(l) 1.99 0.53 1.06; N(l) 0.34 -2.05 1.12; N(l) -2.04 -0.48 1.09"}, "notes_on_the_results": {"doubts": ["Mo(CO)*, with the layer, moves an atom of the slab by about 0.87 Å, so it doesn't simply lie on the face as that was cut."]}, "run_times": ["a search for a fragment's layers with the learned potential PET-MAD (86 atoms): 2,232 s on 16 vCPUs (AMD EPYC).", "anneals by molecular dynamics, and relaxations with a learned potential, and not DFT (76 atoms): 91 s on one shared H100.", "relaxations with a learned potential, and not DFT, 2 runs (76 to 79 atoms): 1 to 2 s each on one shared H100.", "rev-vdW-DF2 relaxation of a slab in our DFT code, 7 runs (76 to 79 atoms): 52 to 277 s each on 16 vCPUs (AMD EPYC, Intel Xeon).", "rev-vdW-DF2 single point on a slab in our DFT code, with a search for lower electronic states, 4 runs (76 to 79 atoms): 31 to 1,130 s each on 16 vCPUs (AMD EPYC, Intel Xeon).", "a search for a fragment's poses with the learned potential PET-MAD (67 atoms): 124 s on 16 vCPUs (AMD EPYC).", "a search for a fragment's poses among spectators with the learned potential PET-MAD (79 atoms): 538 s on 16 vCPUs (Intel Xeon).", "r²SCAN+rVV10 single point on a slab in our DFT code, with a search for lower electronic states, 2 runs (76 to 79 atoms): 209 to 251 s each on 16 vCPUs (AMD EPYC, Intel Xeon).", "optB88-vdW single point on a slab in our DFT code, with a search for lower electronic states, 2 runs (76 to 79 atoms): 72 to 192 s each on 16 vCPUs (AMD EPYC, Intel Xeon).", "RPBE single point on a slab in our DFT code, with a search for lower electronic states, 2 runs (76 to 79 atoms): 50 to 59 s each on 16 vCPUs (AMD EPYC).", "rev-vdW-DF2 force constants of an adsorbate by finite differences in our DFT code (79 atoms): 713 s on 16 vCPUs (Intel Xeon)."]}